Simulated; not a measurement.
{"property": "adsorption energy", "adsorbate": "Co(CO)3(NO)", "adsorbate_name": "tricarbonyl(nitrosyl)cobalt", "adsorbate_formula": "C3CoNO4", "surface": "TiN(111), with a full layer of NH in the places of the next N", "series": ["Adsorption of compounds of Co on TiN(111), with a full layer of NH in the places of the next N, changing the ligands"], "definition": "The energy of the slab with one adsorbate, less those of the relaxed clean slab and the free adsorbate, so that a negative one means binding. It has no zero-point, thermal or spin–orbit term.", "method": "Plane-wave PAW DFT in our DFT code, with a dipole correction and Gaussian smearing of 0.2 eV, extrapolated to none. r²SCAN+rVV10 relaxed the slabs at a cutoff of 570 eV with a shifted 2×2 mesh, and their energies are single points with a shifted 3×3 mesh. rev-vdW-DF2 and vdW-DF2 each relaxed the lowest structure and its references again, with no search of its own (so a looser form may be lower in it) and with the slab scaled to its own lattice, at 510 eV (570 for vdW-DF2). VASP 6.6.1 repeated the main single points at 600 eV, from two starts of the spins and with a free moment. Its slabs had real-space projectors, and each of their starts began with a rough run in RPBE. In at least one of VASP's single points the second start didn't finish, so the first was taken. The free adsorbate is in a box, at Γ with 0.01 eV of smearing, relaxed from a conformer that the learned potential OrbMol chose. Our DFT code's cutoffs are the middle of a smooth edge, and its single points have its search for lower electronic states. The slab's runs have no spin, and that with the adsorbate was tested for a magnetic state.", "slab": "The slab was cut from the bulk crystal, with 7 atomic layers, of which 4 are Ti. The lowest 3 are held at the bulk's places. A held layer of O covers its back. Its cell has 48 Ti, 48 N, 12 H and 12 O, and one adsorbate on one side, which is 1.08 per nm².", "search": "The learned potential PET-MAD with D3 and another learned potential proposed poses from 240 starts and 48 further moves. DFT took a few steps in 10 trials, and went on to relax 4. The search was for the whole molecule, and didn't look for its reactions, whose products may lie much lower. Starts were put in contact, so a barrier may lie between the gas and a structure here.", "known_errors": "This sort of face wasn't checked against measurements. On others r²SCAN+rVV10 mostly bound small adsorbates too strongly, with mean errors of 23% for atoms, radicals and CO on bare metals, 31% for other molecules there and 41% on bare conducting compounds. Against the RPA on its own structures, on Cu, Ru, Mo and TiN, r²SCAN+rVV10 bound molecules more strongly by 0.42 eV on average (44%, in 38 cases), and atoms and radicals by 0.45 eV (12%, in 17). rev-vdW-DF2 did so by 21% and 13%. In 70 random cases, two searches that were at least as thorough as this one differed by over 0.05 eV in five (by up to 1.2 eV, or about 50%), and in a sixth only one of them found a minimum with the molecule whole. So a lower structure is missed in a few per cent or more. In 25 cases, 1.3 to 2 times the area moved the energy by 0.02 eV on average (1%), and 0.19 at most. On ten metallic faces two more held layers moved CO's and O's energies by 0.06 eV on average (2%), and by 0.13 at most.", "notes": ["The full, ordered layer is an idealised ending."], "adsorption_energy_eV": {"r²SCAN+rVV10": -0.55, "rev-vdW-DF2": -0.47, "vdW-DF2": -0.52, "r²SCAN+rVV10 in VASP": -0.56}, "agreement": "The 3 functionals agree on the sign. They span 0.08 eV, or 15% of r²SCAN+rVV10's value.", "log10_of_the_desorption_rate_per_s": {"about": "Only an estimate, which takes the binding energy for the barrier. Its prefactor of 1e16 per second is assumed, and could be off by two or three powers of ten. Each 0.1 eV of error in the energy is about another, and r²SCAN+rVV10 mostly binds too strongly, so the true rate is probably higher, and may lie outside the range. A reaction may come first.", "150 °C": {"r²SCAN+rVV10": 9, "range_over_the_functionals": [9, 10]}, "300 °C": {"r²SCAN+rVV10": 11, "range_over_the_functionals": [11, 12]}}, "in_r²SCAN+rVV10": {"geometry": {"about": "A bond here is a distance within 0.4 Å of the sum of two covalent radii, or 0.3 Å with H.", "binding": "No atom of it is within bonding distance of the surface, and it has no ordinary hydrogen bond.", "pair_that_comes_nearest_to_a_bond_ang": {"adsorbate Co to surface H": 2.79}, "height_of_its_lowest_O_over_the_outermost_N_ang": 2.98, "its_most_changed_bonds_free_and_adsorbed_ang": {"Co–N": [[1.637, 1.664]], "N–O": [[1.151, 1.163]]}, "largest_move_in_the_slab_but_for_H_ang": {"Ti": 0.01}, "shortest_distance_to_its_periodic_images_ang": 6.37}, "parts_of_the_energy_eV": {"straining_the_slab": 0.01, "straining_the_adsorbate": 0.03, "between_its_periodic_images_without_the_slab": -0.01, "joining_the_two_in_those_shapes": -0.58}, "rVV10's_term_within_the_whole_eV": -0.34, "bader_charges_e": {"net_on_the_adsorbate's_atoms": -0.24}, "dipole_of_the_free_adsorbate_debye": 0.54, "work_function_clean_and_covered_eV": [2.49, 3.47], "structure": {"about": "In Å, from the slab's nearest atom, with z along the outward normal.", "cell_ang": [[10.347, 0.0, 0.0], [-5.174, 8.961, 0.0], [0.0, 0.0, 31.0]], "adsorbate": ["Co 0.39 3.02 2.78", "C -0.62 4.40 2.31", "O -1.29 5.29 2.03", "C -0.58 1.61 2.32", "O -1.23 0.70 2.05", "C 0.24 3.02 4.55", "O 0.15 3.03 5.69", "N 1.98 3.03 2.27", "O 3.10 3.04 1.97"], "nearest_atoms_of_the_slab": ["H 0.00 0.00 0.00", "H 2.62 4.51 0.00", "H 0.00 6.02 0.00", "H -2.57 4.53 0.00", "H 2.62 1.51 0.00", "H -2.57 1.49 0.00", "H 0.06 3.01 0.01", "H 5.16 3.01 0.01", "H -2.56 7.47 0.01", "H -2.56 -1.46 0.01", "N 2.61 4.51 -1.01", "N 0.02 0.03 -1.01", "N 2.61 1.52 -1.01", "N -2.56 4.51 -1.01", "N 0.02 6.01 -1.01", "N -2.56 1.52 -1.01", "N 5.19 3.02 -1.01", "N 0.02 3.02 -1.01"]}}, "as_the_other_functionals_relaxed_it": {"rev-vdW-DF2": {"lattice_longer_by_percent": 0.1, "distance_from_its_Co_to_H_ang": 2.9}, "vdW-DF2": {"lattice_longer_by_percent": 2.5, "distance_from_its_Co_to_H_ang": 2.99}}, "orbital_levels_from_the_vacuum_eV": {"about": "An empty level within 1.2 eV of the vacuum is left out.", "r²SCAN+rVV10": {"free_adsorbate": {"highest_filled": -6.6, "lowest_empty": -3.25}}}, "runs_below": "They are those on the slab with its adsorbate, and any that ran out of memory. The references' had like inputs, and are left out with their warnings. The first steps were stopped after six on purpose, which our DFT code can call a failure.", "run_times": ["relaxations with a learned potential, and not DFT (129 atoms): 40 s on one shared H100.", "search for poses with the learned potential PET-MAD-S 1.6.0 and D3 (129 atoms): 1,342 s on 16 vCPUs (AMD EPYC).", "r²SCAN+rVV10 first steps from several poses in our DFT code, 3 runs (129 atoms): 923 to 2,928 s each on 8 vCPUs (AMD EPYC, Intel Xeon).", "r²SCAN+rVV10 relaxation in our DFT code, 4 runs (129 atoms): 76 to 390 s each on 8 vCPUs (AMD EPYC, Intel Xeon).", "r²SCAN+rVV10 single point in our DFT code (129 atoms): 2,797 s on 16 vCPUs (AMD EPYC).", "r²SCAN+rVV10 single point in our DFT code, 3 runs (129 atoms): 899 to 1,584 s each on 8 vCPUs (Intel Xeon).", "run in our DFT code that needed more memory: 398 s on 8 vCPUs (AMD EPYC).", "rev-vdW-DF2 relaxation in our DFT code (129 atoms): 407 s on 8 vCPUs (Intel Xeon).", "rev-vdW-DF2 single point in our DFT code (129 atoms): 153 s on 8 vCPUs (Intel Xeon).", "vdW-DF2 relaxation in our DFT code (129 atoms): 1,185 s on 8 vCPUs (AMD EPYC).", "vdW-DF2 single point in our DFT code (129 atoms): 616 s on 16 vCPUs (Intel Xeon)."]}